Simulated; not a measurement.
{"formula": "MnGeO3", "space_group": "Pbca", "property": "the elastic constants, and the bulk, shear and Young's moduli, in a hybrid", "method": {"name": "small strains in a hybrid, starting from the crystal as relaxed in PBE0", "program": "dft", "run_in": "PBE0", "as_run": ["The DFT code strained the relaxed crystal in PBE0. Its stresses aren't corrected for its coarse k-mesh, since we make no such correction for a magnetic insulator."], "in_general": "The crystal is strained slightly along each independent direction, in the hybrid that relaxed it and its own magnetic order. Each cell's atoms are relaxed on a coarse k-mesh, and r²SCAN's change of stress on a fine one corrects for that, except in a magnetic or correlated insulator, or where a strain nearly closes r²SCAN's gap. The moduli are Hill's means at 0 K. The DFT code relaxes the crystal and each strained cell's atoms, and gives the stresses. Our own scripts combine them and fit the constants."}, "notes": ["The DFT code strained the relaxed crystal in PBE0. Its stresses aren't corrected for its coarse k-mesh, since we make no such correction for a magnetic insulator."], "structure": {"cell": {"a": 5.489, "b": 19.312, "c": 9.323}, "sites": [["Mn", "8c", 0.1349, 0.1235, 0.1519], ["Mn", "8c", 0.1437, 0.1228, 0.5124], ["Ge", "8c", 0.0442, 0.7288, 0.6583], ["Ge", "8c", 0.2037, 0.0272, 0.8365], ["O", "8c", 0.031, 0.6815, 0.1612], ["O", "8c", 0.0509, 0.6892, 0.493], ["O", "8c", 0.1065, 0.554, 0.6894], ["O", "8c", 0.1805, 0.5688, 0.9842], ["O", "8c", 0.1734, 0.1943, 0.7223], ["O", "8c", 0.2002, 0.563, 0.3393]], "relaxed_in": "PBE0", "starting_structure": "a calculated one from the Materials Project"}, "values": {"bulk_modulus_in_GPa": 88, "shear_modulus_in_GPa": 44, "Young's_modulus_in_GPa": 113}, "notes_on_the_results": {"notes": ["Elastic constants in GPa (atoms relaxed under strains of about 1%, x along a and y in the plane of a and b): C₁₁ = 154, C₁₂ = 64.5, C₁₃ = 50.2, C₂₂ = 163, C₂₃ = 70.8, C₃₃ = 119, C₄₄ = 46.4, C₅₅ = 46.3, C₆₆ = 45.3.", "A polycrystal, by Hill's mean: bulk modulus 88.3 GPa, shear modulus 43.8 GPa, Young's modulus 113 GPa, Poisson's ratio 0.29."]}, "run_times": {"this_calculation": ["PBE0 relaxation in a fixed cell for the elastic constants, 7 runs (80 atoms, 4 k-points, spin-polarised): from 3.2 min (6 steps) to 9.6 min (5 steps) on 32 vCPUs (Intel Xeon), summing to 36 min."]}}